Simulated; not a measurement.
{"formula": "Y10RhAl3", "space_group": "P6_3/mmc", "property": "surface energy and work function", "of": {"face": "(1 0 -1 1)", "terminations": ["Y, with Y at 0.16 Å and 2 Al at 0.86 Å beneath it as cut", "Y, with 2 Al at 0.70 Å beneath it as cut"]}, "method": {"name": "r²SCAN on a slab", "program": "dft", "known_error": "In our r²SCAN tests, work functions were 0.2 eV too low on average and up to 0.7 (37 faces of 16 crystals), and five elements' mean surface energies within 21% of measurement; compounds' are untested."}, "notes": ["The surface stress is rough: in our test on one face of a metal, it went from 0.8 to 1.9 N/m with the mesh and the thickness.", "The cut parts a slightly buckled plane of atoms, and a face that ends in the whole plane can have very different values.", "The cut breaks 22.0 Y–Y (3.51 to 3.65 Å), 12.2 Y–Al (3.05 to 3.51 Å) and 1.6 Y–Rh (2.79 Å) bonds per nm², for the two new faces together.", "The slab's two sides differ, so its energy and stress are their means, and any pair of numbers is in the order of the terminations.", "The slab is bare and stoichiometric. A learned potential (PET-OMat) chose its cut and starting positions, from which r²SCAN relaxed it, with its middle held. A reconstruction may have been missed, and no other thickness was tried."], "structure": {"cell": {"a": 9.647, "c": 9.589}, "sites": [["Y", "2a", 0, 0, 0], ["Y", "6h", 0.542, 0.084, 0.25], ["Y", "12k", 0.2072, 0.4144, 0.0599], ["Rh", "2c", "1/3", "2/3", 0.25], ["Al", "6h", 0.8867, 0.7734, 0.25]], "relaxed_in": "r²SCAN", "starting_structure": "a calculated one from the Materials Cloud three-dimensional crystals database, as copied in the data set Massive Atomic Diversity", "slab": {"atoms": 56, "thickness_A": 12.6, "surface_cell": {"a": 9.65, "b": 13.6, "gamma": 69.2}}}, "values": {"mean_surface_energy_J_per_m2": 1.21, "work_function_eV": [3.02, 3.27], "mean_tensile_surface_stress_averaged_over_directions_N_per_m": 1.3, "outer_atoms_move_out_from_slab_middle_A": [{"Y": 0.12}, {"Y": -0.19}]}, "ground_state": {"method": "r²SCAN", "program": "dft", "energy_above_hull_meV_per_atom": 2, "magnetic_order": "none"}, "notes_on_the_results": {"notes": ["Another cut of this face gives 1.19 J/m², as the mean of its two sides.", "Another cut of this face gives 1.21 J/m²."]}, "run_times": {"this_property": ["The learned potential PET-OMat, first guess at the structure, which DFT may not use (28 atoms): 8 s on 4 vCPUs (Intel Xeon).", "The learned potential PET-OMat, screening and relaxations of candidate slabs, 3 runs (at most 112 atoms): from 62 s (1 face) to 3.7 min (13 faces) on 16 vCPUs, summing to 8.0 min.", "r²SCAN relaxation in a fixed cell, 7 runs (cell with vacuum): from 45 s (56 atoms, 16 k-points, 6 steps) to 6.7 min (112 atoms, 12 k-points, 6 steps) on 16 vCPUs, summing to 24 min.", "r²SCAN single point, 13 runs: from 14 s (28 atoms, 252 k-points) to 7.5 min (112 atoms, 12 k-points, cell with vacuum) on 16 vCPUs, summing to 38 min.", "Together these used 19 vCPU-hours.", "These runs were for 7 cuts of its faces together."]}}